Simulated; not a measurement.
{"formula": "CsK(ClO4)2", "space_group": "R-3m", "property": "effective masses", "method": {"name": "r²SCAN without spin–orbit coupling or phonons, as the bare bands' conductivity masses, averaged over each edge's carriers at 300 K", "program": "The DFT code and BoltzTraP2 26.3.1", "known_error": "We have no test on bands as narrow as its holes', whose masses depend strongly on the functional, and whose real carriers often hop as small polarons, while in our tests the electrons' masses of 12 semiconductors were 8% off HSE06's."}, "notes": ["A carrier's mass is the harmonic mean over directions.", "The distance to the next band is the least at one k-point, among the states within 0.1 eV of the edge.", "Coordinates of k are in the reciprocal axes of the conventional cell.", "The remaining notes are on the crystal's structure and ground state.", "The gap in r²SCAN is typically 20 to 30% too narrow, by our tests."], "values": {"electron_mass_mₑ": 0.58, "electron_masses_by_direction_mₑ": {"in the ab plane": 0.57, "along c": 0.59}, "electron_density_of_states_mass_mₑ": 0.57, "effective_density_of_conduction_states_at_300_K_per_cm3": 1.1e+19, "conduction_bottom_at": "Γ", "distance_to_the_next_conduction_band_eV": 1.13, "hole_mass_mₑ": 17, "hole_masses_by_direction_mₑ": {"in the ab plane": 18, "along c": 15}, "hole_density_of_states_mass_mₑ": 22, "effective_density_of_valence_states_at_300_K_per_cm3": 2.6e+21, "valence_top_at": "near k = (0.14, 0, 0)", "distance_to_the_next_valence_band_eV": 0.0}, "structure": {"cell": {"a": 5.724, "c": 21.769}, "sites": [["Cs", "3a", 0, 0, 0], ["K", "3b", 0, 0, 0.5], ["Cl", "6c", 0, 0, 0.2342], ["O", "6c", 0, 0, 0.1678], ["O", "18h", 0.1377, 0.8623, 0.2569]], "relaxed_in": "r²SCAN", "starting_structure": "a calculated one from the Materials Project"}, "ground_state": {"method": "r²SCAN", "program": "dft", "energy_above_hull_meV_per_atom": 21, "magnetic_order": "none"}, "run_times": {"this_property": ["r²SCAN single point with band energies, 3 runs (12 atoms, 4×4×4 k-mesh): from 8 s (bands at 1 k-point) to 12 s (bands at 59 k-points) on 4 vCPUs (AMD EPYC), summing to 30 s.", "r²SCAN single point with band energies, 3 runs (12 atoms, 4×4×4 k-mesh): from 8 s (bands at 101 k-points) to 17 s (bands at 320 k-points) on 16 vCPUs (AMD EPYC), summing to 40 s.", "BoltzTraP2, band interpolation and Boltzmann transport (12 atoms, 7 bands, 164 irreducible k-points): 6 s on 4 vCPUs (Intel Xeon).", "Together these used 13 vCPU-minutes."]}}